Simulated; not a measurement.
{"formula": "LiAl3", "space_group": "Pm-3m", "property": "the elastic constants, and the bulk, shear and Young's moduli", "method": {"name": "small strains, starting from the crystal as relaxed in r²SCAN", "program": "VASP 6.6.1", "run_in": "r²SCAN", "as_run": ["VASP strained the relaxed crystal, in r²SCAN."], "in_general": "The cell is strained slightly along each independent direction, its atoms are relaxed, and the elastic constants are read from the stresses, in the ground state's own method and magnetic order. The moduli are Hill's means for a dense polycrystal at 0 K. They say how a perfect crystal gives at first, and nothing of when it yields or breaks. Our DFT code, VASP or ABINIT gives the forces and stresses, and our own scripts fit the constants to them. Outside our DFT code they also relax the atoms, and they correct VASP's stress for its cutoff."}, "notes": ["VASP strained the relaxed crystal, in r²SCAN."], "values": {"bulk_modulus_in_GPa": 71, "shear_modulus_in_GPa": 50, "Young's_modulus_in_GPa": 122}, "structure": {"cell": {"a": 3.996}, "sites": [["Li", "1a", 0, 0, 0], ["Al", "3c", 0, 0.5, 0.5]], "relaxed_in": "r²SCAN", "starting_structure": "a calculated one from the Materials Project"}, "notes_on_the_results": {"notes": ["Elastic constants in GPa (atoms relaxed under strains of about 2%): C₁₁ = 148, C₁₂ = 32.5, C₄₄ = 46.1.", "A polycrystal, by Hill's mean: bulk modulus 71.0 GPa, shear modulus 50.5 GPa, Young's modulus 122 GPa, Poisson's ratio 0.21."]}, "run_times": {"this_calculation": ["The learned potential PET-OMat, finite-difference Hessian to precondition DFT's relaxation, 2 runs (4 atoms): 1 s each on 4 vCPUs (AMD EPYC).", "VASP, r²SCAN relaxation in a fixed cell for the elastic constants, 2 runs (4 atoms, 19×19×19 k-mesh, 1 step): 97 s to 1.8 min each on 16 vCPUs (AMD EPYC).", "Together these used 54 vCPU-minutes."]}}